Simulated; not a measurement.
{"formula": "ZrIrSn", "space_group": "P-62c", "property": "relaxed structure and ground state", "method": {"name": "r²SCAN+D3", "program": "dft", "in_general": "The crystal is relaxed with density functional theory in a plane-wave PAW code, using r²SCAN+D3, with spin. That is r²SCAN, a meta-GGA functional, with the D3(BJ) correction for dispersion forces. DFT starts from a learned potential's guess (PET-MAD or PET-OMat) where that lies near the starting structure, and from the starting structure too where the guess goes far. A few collinear magnetic orders are tried wherever a moment survives, and the relaxation keeps the starting symmetry unless such an order lowers it. All this is at 0 K, for perfectly ordered crystals, without zero-point energy, spin–orbit coupling or a Hubbard U. D3 adds an attraction between pairs of atoms, whose strength goes by their elements and their numbers of neighbours. It is used with Becke–Johnson damping and without its three-body term. D4 has one, but its pair terms differ too, since they depend on charges and have other fitted numbers. In the binding between layers, chains or molecules, that difference outweighed the triples in about half of 38 crystals that we compared. For some elements the pairs' strength can change abruptly with the number of neighbours, which put steps of up to 75 meV per atom in the energies of their measured crystals as we scaled the cells. Such steps turned up with Cr, Mn, Fe, Co, Ni, Ge, Mo, Tc, Ru, Pd, In, Sn, W, Re, Tl and Pb, though seldom with some of them.", "caveats": ["Grey tin, the reference for Sn, really lies about 0.02 eV per atom below white tin, the metal (Mehl et al., arXiv:2010.07168), and r²SCAN makes that 0.13. So a metal's formation energy can be about 0.1 eV too high for each Sn atom, as our fit to measured intermetallics also finds, with a wide scatter. That changes its energy above competing phases only as far as elemental Sn is one of those competing phases."]}, "notes": ["Grey tin, the reference for Sn, really lies about 0.02 eV per atom below white tin, the metal (Mehl et al., arXiv:2010.07168), and r²SCAN makes that 0.13. So a metal's formation energy can be about 0.1 eV too high for each Sn atom, as our fit to measured intermetallics also finds, with a wide scatter. That changes its energy above competing phases only as far as elemental Sn is one of those competing phases.", "The dispersion term of r²SCAN+D3 can change abruptly with an atom's number of neighbours. As we scaled measured crystals' cells, this put steps of up to 6 meV per atom in the energies of some with Sn. We didn't check this crystal or its elements' references for such a step. One could make its cell and energy wrong."], "structure": {"cell": {"a": 7.316, "c": 7.358}, "sites": [["Zr", "6h", 0.0193, 0.4051, 0.25], ["Ir", "2b", 0, 0, 0.25], ["Ir", "4f", "1/3", "2/3", 0.5382], ["Sn", "6g", 0.7297, 0, 0]], "relaxed_in": "r²SCAN+D3", "starting_structure": "a calculated one from the Materials Project", "before_relaxation": {"space_group": "P-62c", "cell": {"a": 7.352, "c": 7.406}, "sites": [["Zr", "6h", 0.0189, 0.4045, 0.25], ["Ir", "2b", 0, 0, 0.25], ["Ir", "4f", "1/3", "2/3", 0.5385], ["Sn", "6g", 0.7296, 0, 0]]}}, "values": {"volume_Å3_per_atom": 18.95, "density_g_per_cm3": 11.75, "formation_energy_eV_per_atom": -0.858, "band_gap_eV": 0.0, "magnetic_order": "none"}, "notes_on_the_results": {"notes": ["Relaxed ZrIrSn: space group P-62c, 18 atoms in the primitive cell, 18.95 Å³ per atom, 11.75 g/cm³", "Neighbours: Zr has 5 Ir (2 at 2.83, 1 at 2.90 and 2 at 3.01 Å), 6 Sn (2 at 3.06, 2 at 3.09 and 2 at 3.22 Å) and 4 Zr at 3.69 Å. Ir1 has 6 Sn at 2.70 Å and 3 Zr at 2.90 Å. Ir2 has 3 Sn at 2.71 Å, 6 Zr (3 at 2.83 and 3 at 3.01 Å) and 1 Ir at 3.12 Å. Sn has 4 Ir (2 at 2.70 and 2 at 2.71 Å) and 6 Zr (2 at 3.06, 2 at 3.09 and 2 at 3.22 Å). The shortest Sn–Sn distance is 3.42 Å.", "Formation energy: −0.858 eV per atom, from ω-Zr (space group P6/mmm; r²SCAN+D3 puts this form 16 meV per atom lower than hcp Zr), fcc Ir (space group Fm-3m) and grey Sn (space group Fd-3m).", "Magnetism: no moments. No lower state came from starting with parallel spins.", "Band gap (r²SCAN+D3): none, so it is a metal. The density of states at the Fermi level, averaged over about 0.1 eV, is 0.41 per eV per atom."]}, "run_times": {"this_calculation": ["The learned potential PET-MAD, first guess at the structure, which DFT may not use (18 atoms): 11 s on 4 vCPUs (AMD EPYC).", "r²SCAN+D3 single point, 4 runs (18 atoms): from 18 s (5×5×5 k-mesh, light settings) to 36 s (5×5×5 k-mesh, spin-polarised, light settings) on 4 vCPUs (AMD EPYC), summing to 1.9 min.", "r²SCAN+D3 single point (18 atoms, 7×7×7 k-mesh): 36 s on 16 vCPUs (Intel Xeon).", "r²SCAN+D3 relaxation (18 atoms, 5×5×5 k-mesh, 6 steps): 42 s on 16 vCPUs (Intel Xeon).", "r²SCAN+D3 single point with band energies (18 atoms, 162 k-points, bands at 80 k-points): 57 s on 16 vCPUs (Intel Xeon).", "s-dftd3, D3 dispersion energies at several volumes (18 atoms): 2 s on 4 vCPUs (AMD EPYC).", "Together these used 44 vCPU-minutes."]}}